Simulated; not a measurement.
{"formula": "ZnGa3ON3", "space_group": "P1", "property": "orbital make-up of the electronic states", "method": {"name": "r²SCAN, with Löwdin's projections of the states", "program": "our DFT code", "known_error": "In our tests on 61 crystals, our DFT code and VASP agreed within 0.05 eV on a centre and 1 point on a share nine times in ten, but another choice of orbitals often changes a share by 10 to 60% of itself, and typically moves a centre by 0.1 eV, or by 0.3 for an early metal's d and 0.7 for a metal's p."}, "notes": ["Our DFT code projects the states on free atoms' orbitals, made orthogonal by Löwdin's method, and our own script averages over energy, so counts and shares are approximate.", "A shell's centre is the mean energy of the middle 80% of its filled states, over all its element's atoms, and its marks are the means around their 10% and 90% points. Its count includes its share of the bonds, so a formally empty shell has one too.", "What a shell has below the lowest energy that is counted, as in the 2s bands of N, O and F, is left out, so its count can be short.", "In our tests against measurement (in arXiv:1505.05245 and arXiv:2007.11150), r²SCAN put the d states of Zn and Cd 1.6 to 3.2 eV too high.", "Energies are from the valence-band top, and states are counted down to −12 eV, or −17 for Zn 3d and Ga 4s. A shell may have gaps between its marks, so its centre is a mean and needn't be a level. Weight in a distant band can pull a mark far out, and the centre too.", "The shares of the highest filled and the lowest empty state are means over any states that are degenerate with them. Those within 0.3 eV can differ, since a flatter band nearby can outweigh that state.", "The remaining notes are on the crystal's structure and ground state.", "The gap of an oxide of Zn, Cd, In or tetravalent Sn in r²SCAN is often half the real one."], "caution": "Some of these results are doubtful; see the notes after them.", "structure": {"cell": {"a": 6.395, "b": 6.395, "c": 10.393, "alpha": 90.03, "beta": 90.05, "gamma": 119.99}, "sites": [["Zn", "1a", 0, 0, 0], ["Zn", "1a", 0.1609, 0.8238, 0.2469], ["Zn", "1a", 0.4902, 0.496, 0.4992], ["Zn", "1a", 0.6615, 0.8387, 0.7503], ["Ga", "1a", 0.1494, 0.3239, 0.7559], ["Ga", "1a", 0.1569, 0.3376, 0.2557], ["Ga", "1a", 0.1579, 0.8303, 0.7543], ["Ga", "1a", 0.4832, 0.9973, 0.0055], ["Ga", "1a", 0.4829, 0.487, 0.0044], ["Ga", "1a", 0.5011, 0.0031, 0.5057], ["Ga", "1a", 0.6481, 0.828, 0.2561], ["Ga", "1a", 0.6577, 0.3231, 0.7541], ["Ga", "1a", 0.6584, 0.3285, 0.2543], ["Ga", "1a", 0.983, 0.4841, 0.5039], ["Ga", "1a", 0.985, 0.0023, 0.5061], ["Ga", "1a", 0.9913, 0.4963, 0.0042], ["O", "1a", 0.1554, 0.8286, 0.4501], ["O", "1a", 0.4846, 0.4846, 0.7016], ["O", "1a", 0.6442, 0.8216, 0.9498], ["O", "1a", 0.9831, 1.0011, 0.1995], ["N", "1a", 0.1498, 0.326, 0.4403], ["N", "1a", 0.1599, 0.338, 0.9402], ["N", "1a", 0.16, 0.8228, 0.9407], ["N", "1a", 0.4841, 0.9993, 0.69], ["N", "1a", 0.4898, 0.4957, 0.1915], ["N", "1a", 0.4992, 0.0016, 0.1899], ["N", "1a", 0.6564, 0.3294, 0.9406], ["N", "1a", 0.6594, 0.3262, 0.4404], ["N", "1a", 0.6602, 0.8367, 0.441], ["N", "1a", 0.9837, 0.4865, 0.19], ["N", "1a", 0.9896, 0.4962, 0.6905], ["N", "1a", 0.9998, 0.9996, 0.6908]], "relaxed_in": "r²SCAN", "starting_structure": "a calculated one from the Open Quantum Materials Database"}, "values": {"filled_shells": {"Zn 3d": {"electrons_per_atom": 9.9, "centre_eV": -5.27, "lower_mark_eV": -6.3, "upper_mark_eV": -3.2}, "Ga 4s": {"electrons_per_atom": 0.7, "centre_eV": -7.31, "lower_mark_eV": -15.6, "upper_mark_eV": -3.3}, "Ga 4p": {"electrons_per_atom": 0.9, "centre_eV": -3.61, "lower_mark_eV": -6.4, "upper_mark_eV": -1.5}, "O 2p": {"electrons_per_atom": 5.1, "centre_eV": -4.19, "lower_mark_eV": -6.6, "upper_mark_eV": -1.7}, "N 2p": {"electrons_per_atom": 4.4, "centre_eV": -2.8, "lower_mark_eV": -6.1, "upper_mark_eV": -0.7}}, "shares_within_0.3_eV_of_the_valence_band_top_percent": {"N 2p": 82, "Zn 3d": 8, "O 2p": 4, "Ga 4p": 2, "the rest": 5}, "shares_within_0.3_eV_of_the_conduction_band_bottom_percent": {"Ga 4s": 34, "N 2p": 6, "Ga 4p": 6, "O 2p": 1, "the rest": 53}, "shares_of_the_highest_filled_state_percent": {"N 2p": 82, "Zn 3d": 8, "O 2p": 5, "Ga 4p": 1, "the rest": 4}, "shares_of_the_lowest_empty_state_percent": {"Ga 4s": 38, "Ga 4p": 3, "the rest": 58}}, "ground_state": {"method": "r²SCAN", "program": "our DFT code", "energy_above_hull_meV_per_atom": 32, "magnetic_order": "none"}, "notes_on_the_results": {"notes": ["The rest of the states lies in shells that aren't named, such as most elements' outer s, or in no orbital, as between the atoms. At the conduction-band bottom it is so large that the named shells are a poor description. Most metals' empty p shells aren't projected on, so their neighbours' counts and shares take in part of that weight."]}, "run_times": {"this_property": ["Our DFT code, r²SCAN single point with density of states (32 atoms, 75 k-points, 600-point k-mesh for the density of states): 4.3 min on 16 vCPUs (AMD EPYC)."]}}